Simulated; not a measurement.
{"series": "Guests making the same hops into vacancies of amorphous Ir₄₅Ta₅₅, in which only the guest changes", "guest": "Si", "host": "amorphous Ir₄₅Ta₅₅", "what": "One Si atom on a site of Ir or Ta, hopping into a vacancy of that site's element beside it. A real glass needn't diffuse by vacancies, which can close up, above all when it's warm.", "method": "Plane-wave PAW DFT in our DFT code, in neutral cells at the host's own lattice, with a Gaussian smearing of 0.1 eV and no vibrational terms. r²SCAN relaxed the atoms to about 0.025 eV/Å, and ran climbing-image elastic bands to 0.06, at the one k-point (¼, ¼, ¼) and without the program's default test that a top has only one unstable direction. Its energies are single points with a search for lower electronic states, on a shifted 2×2×2 mesh, with a smooth cutoff centred on 570 eV, and are extrapolated to no smearing. PBEsol and RPBE have the same structures, scaled to the host's volume in that functional, with no relaxation or search of their own, so a very low barrier can come out negative. They start from r²SCAN's state, or for a foreign guest from V to Ni afresh, with a moment on it.", "search": "The learned potential PET-MAD-S 1.6 tried 24 random vacancies, each with up to three of its nearest like atoms. 20 stayed open at both ends of a hop with a barrier, and each took its easiest such hop. r²SCAN ran 12 of them for the host's own atom, and these are among those that it confirmed. So they aren't a fair sample of all its sites, and probably favour that atom over a guest. A guest starts from that atom's band. The potential also relaxed three bowed paths for it, and r²SCAN ran the lowest that went another way, if that was about as low. Other neighbours' hops, and the vacancy's way back round the guest, weren't tried.", "definitions": "The substitution energy is that of exchanging a host atom for the guest, with both elements as reservoirs. It and the binding count from any lower state to which the host relaxed once its atom was put back (host_settled_by_eV). A vacancy's formation energy is against its own element too. The binding is positive where the guest makes the vacancy cheaper to form. The barrier is the path's top over its start. The activation over the host's own atom is the guest's barrier, less that atom's on the same hop and less the binding. An element's reference is its crystal, relaxed in each functional: diamond-type Si; face-centred cubic Ir; body-centred cubic Ta. A rate is (kT/h) exp(−barrier/kT), with that prefactor assumed, for a guest that is already at the start. It ignores the hop back, and so is no rate of diffusion. Neighbours lie within 0.45 Å of the sum of the two covalent radii. Charges and volumes are Bader's, and are null where the program warned of unstable basins at or beside the guest, and for Be, whose charges proved erratic. Moments are Hirshfeld's, and in a host that is otherwise no magnet a small one on the cell alone may be an artefact. atoms_near lists those within 3.6 Å of the guest, by their x, y and z from it in Å. band is at the one k-point, and gives each image's distance of the guest from its start in Å, and its energy in eV. Of the other bands, an unfinished one was usually stopped as too high, so its top is no saddle, and one to no well ends under 0.05 eV below its top. band's_warnings are the program's own codes. estimated_change_at_a_relaxed_volume_eV comes from the pressures and the bulk modulus, and isn't included in any value.", "lab_check": "This missed its check. In 14 cases in glasses of metals alone, changes between guests in the main method's mean activation over the host's own atom were set against those in measured activation energies of diffusion (Hahn et al., 1987; Dörner and Mehrer, 1991; Sharma et al., 1994; Faupel et al., 2003). They were off by a mean of 0.28 eV, or 99% of their measured size, and 3 of the 6 over 0.3 eV had the right sign. No barrier, binding, substitution energy or vacancy's energy was checked by itself.", "known_errors": "Sites differ, and one guest's barriers in one host scatter by a median 60% of their mean. A missed path leaves a barrier too high. Twice as many bowed paths from another seed moved 48 barriers by a mean of 0.000 eV (0.0% of their mean size). Going from the one k-point to the mesh moved 1309 barriers of voids and vacancies by a mean of 0.05 eV (5% of their mean size), and a 3×3×3 mesh then moved 16 voids' barriers by a mean of 0.02 eV (1% of their mean size). VASP's r²SCAN, on the same structures, differed from 23 barriers by a mean of 0.005 eV (0.5% of their mean size). The test of a top's order left 13 voids' barriers unchanged, 12 of them in metallic glasses. Three more, in trial cells of nitrides, gave no comparison, as the repeat found a lower start. No larger cell was tried.", "the_host": {"cells": "3 periodic cells with no surface, chosen from four or five for a low energy and no strong Bragg peak, though so small a cell can be partly ordered or demixed. Learned potentials quenched them from the melt (NEP89, under 1 GPa, at about 40 and 100 K/ps; PET-MAD-S 1.6 at about 70 K/ps). The learned PET-MAD-S 1.6 annealed each briefly and kept whichever of 630 or more local disturbances, swaps of unlike atoms among them, lowered it, and r²SCAN relaxed it to about zero stress. Such a glass can still settle further, and a deposited film can be more porous, less pure or crystalline.", "atoms_in_a_cell": {"Ir": 45, "Ta": 55}, "in_r²SCAN_without_spin": {"density_g_cm3": 18.39, "one_cell's_rough_bulk_modulus_GPa": 260, "states_at_the_Fermi_level_per_eV_and_atom": 0.63, "mean_Bader_charges_e": {"Ir": -1.43, "Ta": 1.17}}}, "over_the_hops": {"on_Ir_sites": {"substitution_energy_eV": {"count": 2, "mean": {"r²SCAN": 0.3, "PBEsol": 0.02, "RPBE": 0.27}, "r²SCAN's_range": [0.13, 0.48], "r²SCAN's_standard_error": 0.18, "methods'_agreement_beyond_0.05_eV": {"on_each_member's_sign": {"agree": 1, "disagree": 1}, "on_each_pair's_order": {"agree": 1, "disagree": 0}}}, "binding_to_the_vacancy_eV": {"count": 1, "mean": {"r²SCAN": 0.13, "PBEsol": 0.1, "RPBE": 0.18}, "methods'_agreement_beyond_0.05_eV": {"on_each_member's_sign": {"agree": 1, "disagree": 0}}}, "barrier_eV": {"count": 1, "mean": {"r²SCAN": 1.05, "PBEsol": 1.2, "RPBE": 0.98}, "methods'_agreement_beyond_0.05_eV": {"on_each_member's_sign": {"agree": 1, "disagree": 0}}}, "activation_over_the_host's_own_atom_eV": {"count": 1, "mean": {"r²SCAN": -0.39, "PBEsol": -0.35, "RPBE": -0.39}, "methods'_agreement_beyond_0.05_eV": {"on_each_member's_sign": {"agree": 1, "disagree": 0}}}}, "on_Ta_sites": {"substitution_energy_eV": {"count": 2, "mean": {"r²SCAN": -0.69, "PBEsol": -0.85, "RPBE": -0.61}, "r²SCAN's_range": [-0.98, -0.4], "r²SCAN's_standard_error": 0.29, "methods'_agreement_beyond_0.05_eV": {"on_each_member's_sign": {"agree": 2, "disagree": 0}, "on_each_pair's_order": {"agree": 1, "disagree": 0}}}, "binding_to_the_vacancy_eV": {"count": 2, "mean": {"r²SCAN": -0.71, "PBEsol": -0.65, "RPBE": -0.64}, "r²SCAN's_range": [-0.93, -0.48], "r²SCAN's_standard_error": 0.23, "methods'_agreement_beyond_0.05_eV": {"on_each_member's_sign": {"agree": 2, "disagree": 0}, "on_each_pair's_order": {"agree": 1, "disagree": 0}}}, "barrier_eV": {"count": 2, "mean": {"r²SCAN": 0.61, "PBEsol": 0.5, "RPBE": 0.56}, "r²SCAN's_range": [0.42, 0.79], "r²SCAN's_standard_error": 0.19, "methods'_agreement_beyond_0.05_eV": {"on_each_member's_sign": {"agree": 2, "disagree": 0}, "on_each_pair's_order": {"agree": 1, "disagree": 0}}}, "activation_over_the_host's_own_atom_eV": {"count": 2, "mean": {"r²SCAN": 0.77, "PBEsol": 0.71, "RPBE": 0.69}, "r²SCAN's_range": [0.48, 1.06], "r²SCAN's_standard_error": 0.29, "methods'_agreement_beyond_0.05_eV": {"on_each_member's_sign": {"agree": 2, "disagree": 0}, "on_each_pair's_order": {"agree": 1, "disagree": 0}}}}}, "hops": [{"hop": 1, "cell": 1, "between_sites_of": "Ta", "barrier_eV": {"r²SCAN": 0.42, "PBEsol": 0.36, "RPBE": 0.41}, "end_over_start_eV": {"r²SCAN": 0.37, "PBEsol": 0.34, "RPBE": 0.4}, "substitution_energy_eV": {"r²SCAN": -0.98, "PBEsol": -1.13, "RPBE": -0.89}, "binding_to_the_vacancy_eV": {"r²SCAN": -0.93, "PBEsol": -0.87, "RPBE": -0.84}, "activation_over_the_host's_own_atom_eV": {"r²SCAN": 1.06, "PBEsol": 1.02, "RPBE": 0.98}, "barrier_of_the_host's_own_atom_eV": {"r²SCAN": 0.3, "PBEsol": 0.21, "RPBE": 0.27}, "vacancy's_formation_energy_with_no_guest_eV": {"r²SCAN": 1.76, "PBEsol": 1.9, "RPBE": 1.63}, "log10_of_the_hop's_rate_per_s": {"100 °C": {"r²SCAN": 7.2, "PBEsol": 8.0, "RPBE": 7.4, "spread": 0.8}, "400 °C": {"r²SCAN": 10.0, "PBEsol": 10.4, "RPBE": 10.1, "spread": 0.4}}, "in_r²SCAN": {"with_no_vacancy": {"distance_from_the_site_Å": 0.2, "neighbours": {"Ir": {"count": 5, "shortest_Å": 2.44, "mean_Å": 2.59}, "Ta": {"count": 6, "shortest_Å": 2.66, "mean_Å": 2.86}}, "charge_e": 0.15, "volume_Å³": 12.5, "moment_μB": 0.0}, "at_the_start": {"neighbours": {"Ir": {"count": 6, "shortest_Å": 2.49, "mean_Å": 2.71}, "Ta": {"count": 3, "shortest_Å": 2.73, "mean_Å": 2.81}}, "charge_e": 0.36, "volume_Å³": 14.3, "moment_μB": 0.0, "atoms_near": "Ir 0.98 1.71 -1.52; Ir -0.51 1.62 1.82; Ir 1.05 -2.31 -0.82; Ta -1.48 -2.25 0.48; Ir -0.41 -1.01 2.52; Ta -2.79 0.28 0.48; Ta 2.71 -0.10 -0.87; Ir -1.49 2.34 -0.78; Ir 2.09 1.92 0.86; Ta 2.38 -0.18 2.29"}, "at_the_top": {"neighbours": {"Ir": {"count": 4, "shortest_Å": 2.42, "mean_Å": 2.69}, "Ta": {"count": 3, "shortest_Å": 2.77, "mean_Å": 2.87}}, "charge_e": 0.31, "volume_Å³": 15.3, "moment_μB": 0.0, "atoms_near": "Ir 1.60 1.78 -0.35; Ir -0.88 2.52 0.39; Ir 1.66 -2.17 0.29; Ta -0.79 -2.07 1.67; Ta -2.12 0.45 1.76; Ir -2.56 -1.28 -0.33; Ta -0.55 -2.77 -1.13; Ir -0.10 2.05 -2.31; Ir -2.66 1.28 -1.25; Ta 3.30 0.02 0.33; Ir -1.03 -1.08 -2.96; Ir 0.16 1.80 3.02"}, "moving_most_across_the_top": "the guest", "at_the_end": {"neighbours": {"Ir": {"count": 6, "shortest_Å": 2.47, "mean_Å": 2.7}, "Ta": {"count": 3, "shortest_Å": 2.92, "mean_Å": 2.96}}, "charge_e": 0.4, "volume_Å³": 14.4, "moment_μB": 0.0}, "jump_Å": 1.81, "neighbours_left_behind": 5, "other_atoms_that_moved_over_1_Å": [], "band": [[0.0, 0.0], [0.3, 0.04], [0.6, 0.23], [1.0, 0.37], [1.4, 0.41], [1.5, 0.4], [1.8, 0.33]], "moved_with_spin": false, "rise_in_the_cell's_pressure_from_start_to_top_GPa": -0.3, "estimated_change_at_a_relaxed_volume_eV": {"barrier": -0.03}}}, {"hop": 2, "cell": 1, "between_sites_of": "Ta", "barrier_eV": {"r²SCAN": 0.79, "PBEsol": 0.64, "RPBE": 0.7}, "end_over_start_eV": {"r²SCAN": 0.59, "PBEsol": 0.55, "RPBE": 0.57}, "substitution_energy_eV": {"r²SCAN": -0.4, "PBEsol": -0.57, "RPBE": -0.33}, "binding_to_the_vacancy_eV": {"r²SCAN": -0.48, "PBEsol": -0.44, "RPBE": -0.44}, "activation_over_the_host's_own_atom_eV": {"r²SCAN": 0.48, "PBEsol": 0.4, "RPBE": 0.4}, "barrier_of_the_host's_own_atom_eV": {"r²SCAN": 0.8, "PBEsol": 0.68, "RPBE": 0.75}, "vacancy's_formation_energy_with_no_guest_eV": {"r²SCAN": 2.48, "PBEsol": 2.58, "RPBE": 2.29}, "log10_of_the_hop's_rate_per_s": {"100 °C": {"r²SCAN": 2.2, "PBEsol": 4.2, "RPBE": 3.4, "spread": 2.0}, "400 °C": {"r²SCAN": 7.2, "PBEsol": 8.4, "RPBE": 7.9, "spread": 1.2}}, "in_r²SCAN": {"with_no_vacancy": {"distance_from_the_site_Å": 0.3, "neighbours": {"Ir": {"count": 3, "shortest_Å": 2.55, "mean_Å": 2.58}, "Ta": {"count": 8, "shortest_Å": 2.62, "mean_Å": 2.82}}, "charge_e": -0.42, "volume_Å³": 14.3, "moment_μB": 0.0}, "at_the_start": {"neighbours": {"Ir": {"count": 3, "shortest_Å": 2.56, "mean_Å": 2.59}, "Ta": {"count": 7, "shortest_Å": 2.72, "mean_Å": 2.88}}, "charge_e": -0.08, "volume_Å³": 15.6, "moment_μB": 0.0, "atoms_near": "Ir -0.55 -1.18 2.20; Ir 1.87 -0.84 -1.54; Ir -1.30 1.57 1.68; Ta -1.89 1.40 -1.36; Ta 0.56 2.66 0.33; Ta 1.83 -1.80 1.01; Ta 2.68 0.99 0.19; Ta -2.86 -0.34 0.85; Ta 1.30 0.76 2.63; Ta 0.90 1.75 -2.36; Ir -0.60 -0.61 -2.97"}, "at_the_top": {"neighbours": {"Ir": {"count": 3, "shortest_Å": 2.58, "mean_Å": 2.62}, "Ta": {"count": 4, "shortest_Å": 2.77, "mean_Å": 2.95}}, "charge_e": 0.09, "volume_Å³": 16.8, "moment_μB": 0.0, "atoms_near": "Ir -0.13 0.76 -2.46; Ir 0.01 0.15 2.63; Ir 2.28 0.83 -1.04; Ta 2.36 -0.30 1.41; Ta -2.56 -0.02 -1.40; Ta -2.34 1.05 1.41; Ir 1.51 -2.62 0.17; Ta -1.29 2.80 -0.80; Ta 1.91 -1.49 -2.19; Ir -1.12 -1.82 -2.73"}, "moving_most_across_the_top": "the guest", "at_the_end": {"neighbours": {"Ir": {"count": 3, "shortest_Å": 2.49, "mean_Å": 2.56}, "Ta": {"count": 5, "shortest_Å": 2.85, "mean_Å": 2.97}}, "charge_e": 0.2, "volume_Å³": 15.9, "moment_μB": 0.0}, "jump_Å": 2.73, "neighbours_left_behind": 7, "other_atoms_that_moved_over_1_Å": [], "band": [[0.0, 0.0], [0.2, 0.1], [0.9, 0.4], [1.6, 0.76], [2.0, 0.73], [2.4, 0.72], [2.7, 0.59]], "moved_with_spin": false, "rise_in_the_cell's_pressure_from_start_to_top_GPa": -0.45, "estimated_change_at_a_relaxed_volume_eV": {"barrier": -0.04}}}, {"hop": 3, "cell": 2, "between_sites_of": "Ir", "barrier_eV": {"r²SCAN": 1.05, "PBEsol": 1.2, "RPBE": 0.98}, "end_over_start_eV": {"r²SCAN": -0.63, "PBEsol": -0.42, "RPBE": -0.54}, "substitution_energy_eV": {"r²SCAN": 0.48, "PBEsol": 0.19, "RPBE": 0.43}, "binding_to_the_vacancy_eV": {"r²SCAN": 0.13, "PBEsol": 0.1, "RPBE": 0.18}, "activation_over_the_host's_own_atom_eV": {"r²SCAN": -0.39, "PBEsol": -0.35, "RPBE": -0.39}, "barrier_of_the_host's_own_atom_eV": {"r²SCAN": 1.31, "PBEsol": 1.44, "RPBE": 1.19}, "vacancy's_formation_energy_with_no_guest_eV": {"r²SCAN": 3.1, "PBEsol": 3.02, "RPBE": 2.92}, "log10_of_the_hop's_rate_per_s": {"100 °C": {"r²SCAN": -1.3, "PBEsol": -3.3, "RPBE": -0.4, "spread": 2.9}, "400 °C": {"r²SCAN": 5.3, "PBEsol": 4.2, "RPBE": 5.8, "spread": 1.6}}, "in_r²SCAN": {"with_no_vacancy": {"distance_from_the_site_Å": 0.2, "neighbours": {"Ir": {"count": 5, "shortest_Å": 2.49, "mean_Å": 2.69}, "Ta": {"count": 6, "shortest_Å": 2.75, "mean_Å": 2.83}}, "charge_e": -0.02, "volume_Å³": 13.3, "moment_μB": 0.0}, "at_the_start": {"neighbours": {"Ir": {"count": 3, "shortest_Å": 2.53, "mean_Å": 2.55}, "Ta": {"count": 6, "shortest_Å": 2.63, "mean_Å": 2.74}}, "charge_e": -0.38, "volume_Å³": 15.1, "moment_μB": 0.0, "atoms_near": "Ir -1.93 -1.59 0.33; Ir 0.99 2.28 0.55; Ir -0.04 -1.56 2.08; Ta -0.99 -0.61 -2.36; Ta 2.52 -0.45 0.64; Ta 0.84 1.66 -1.97; Ta 0.67 -2.61 -0.51; Ta -2.68 0.87 -0.18; Ta 0.69 0.76 2.71; Ir -1.40 2.25 1.91; Ir -1.28 3.09 -0.77"}, "at_the_top": {"neighbours": {"Ir": {"count": 1, "shortest_Å": 2.84, "mean_Å": 2.84}, "Ta": {"count": 6, "shortest_Å": 2.5, "mean_Å": 2.64}}, "charge_e": -0.9, "volume_Å³": 17.9, "moment_μB": 0.0, "atoms_near": "Ta 1.54 -0.54 1.89; Ta -0.27 2.21 -1.14; Ta -2.22 -0.33 -1.17; Ta -0.45 -2.37 0.81; Ir -0.06 2.34 1.61; Ta 2.05 -1.01 -1.72; Ta 2.33 1.68 0.47; Ta -0.29 0.12 -3.40; Ta -0.24 -2.83 -1.96; Ir 1.80 1.56 -2.51"}, "moving_most_across_the_top": "the guest", "at_the_end": {"neighbours": {"Ir": {"count": 1, "shortest_Å": 2.79, "mean_Å": 2.79}, "Ta": {"count": 9, "shortest_Å": 2.6, "mean_Å": 2.74}}, "charge_e": -1.24, "volume_Å³": 17.9, "moment_μB": 0.0}, "jump_Å": 2.66, "neighbours_left_behind": 5, "other_atoms_that_moved_over_1_Å": ["Ta 1.1"], "band": [[0.0, 0.0], [0.1, 0.05], [0.1, 0.06], [0.2, 0.21], [0.9, 0.73], [1.5, 1.03], [2.2, 0.48], [2.5, 0.09], [2.6, -0.36], [2.6, -0.58], [2.7, -0.69]], "moved_with_spin": false, "rise_in_the_cell's_pressure_from_start_to_top_GPa": 0.98, "estimated_change_at_a_relaxed_volume_eV": {"barrier": 0.05}}}, {"hop": 4, "cell": 3, "between_sites_of": "Ir", "no_barrier": "Beside this guest, a host atom (Ta) moved into the vacancy, so the guest doesn't make this hop.", "no_binding": "The vacancy didn't stay open beside this guest.", "substitution_energy_eV": {"r²SCAN": 0.13, "PBEsol": -0.15, "RPBE": 0.11}, "barrier_of_the_host's_own_atom_eV": {"r²SCAN": 0.81, "PBEsol": 0.84, "RPBE": 0.77}, "vacancy's_formation_energy_with_no_guest_eV": {"r²SCAN": 2.31, "PBEsol": 2.32, "RPBE": 2.15}, "in_r²SCAN": {"with_no_vacancy": {"distance_from_the_site_Å": 0.3, "neighbours": {"Ir": {"count": 3, "shortest_Å": 2.43, "mean_Å": 2.53}, "Ta": {"count": 6, "shortest_Å": 2.67, "mean_Å": 2.83}}, "charge_e": -0.13, "volume_Å³": 14.7, "moment_μB": 0.0}, "at_the_start": {"neighbours": {"Ir": {"count": 2, "shortest_Å": 2.45, "mean_Å": 2.49}, "Ta": {"count": 8, "shortest_Å": 2.68, "mean_Å": 2.9}}, "charge_e": -0.4, "volume_Å³": 16.2, "moment_μB": 0.0, "atoms_near": "Ir -0.57 -0.14 2.38; Ir -1.31 -0.98 -1.92; Ta -1.14 -2.38 0.47; Ta 0.24 1.40 -2.32; Ta 2.73 0.36 -0.36; Ta 1.42 2.10 1.31; Ta -2.25 1.59 -1.09; Ta 1.48 -1.48 -2.12; Ta 1.57 -1.80 1.82; Ta -1.38 2.41 1.59"}}}], "run_times": ["r²SCAN relaxations and elastic bands in our DFT code, for a hop into a vacancy, 3 runs (99 atoms): 33 to 50 s each on one H200.", "searches for lower electronic states, and single points in r²SCAN, PBEsol and RPBE, in our DFT code, 6 runs (99 to 100 atoms): 58 to 162 s each on one H200.", "a search for paths on the learned potential PET-MAD-S 1.6, 4 runs (99 atoms): 345 to 721 s each on 4 vCPUs (AMD EPYC, Intel Xeon).", "r²SCAN relaxations and elastic bands in our DFT code, for a hop into a vacancy, 5 runs (99 atoms): 38 to 106 s each on one H100.", "searches for lower electronic states, and single points in r²SCAN, PBEsol and RPBE, in our DFT code, 9 runs (99 to 100 atoms): 60 to 181 s each on one H100.", "r²SCAN relaxations in our DFT code, of a guest on the host's site, 4 runs (100 atoms): 333 to 917 s each on 8 vCPUs (AMD EPYC, Intel Xeon).", "r²SCAN relaxation of an element's crystal in our DFT code, 3 runs (1 to 2 atoms): 9 to 21 s each on 8 vCPUs (AMD EPYC).", "PBEsol relaxation of an element's crystal in our DFT code, 3 runs (1 to 2 atoms): 7 to 16 s each on 8 vCPUs (AMD EPYC).", "RPBE relaxation of an element's crystal in our DFT code, 3 runs (1 to 2 atoms): 7 to 20 s each on 8 vCPUs (AMD EPYC)."]}